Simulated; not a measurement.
{"formula": "ZnTe", "space_group": "F-43m", "property": "an insulator's onset of absorption, refractive index and limiting solar efficiency", "method": {"name": "an absorption spectrum, starting from the crystal as relaxed in r²SCAN+rVV10", "program": "dft", "settings": {"gap": "G0W0", "wavelength": 589, "thickness": 500}, "run_in": "r²SCAN+rVV10", "by_quantity": ["optical gap: r²SCAN+rVV10 with independent particles and G₀W₀'s gap, where absorption reaches 1 per μm", "band gap: G₀W₀ from r²SCAN", "birefringence: r²SCAN+rVV10 with independent particles and G₀W₀'s gap, at 589 nm; in size", "birefringence: r²SCAN+rVV10 with independent particles and G₀W₀'s gap, at long wavelengths; in size", "electronic permittivity: r²SCAN+rVV10 with independent particles and G₀W₀'s gap", "refractive index: r²SCAN+rVV10 with independent particles and G₀W₀'s gap, at 589 nm", "refractive index: r²SCAN+rVV10 with independent particles and G₀W₀'s gap, at long wavelengths"], "in_general": "Direct transitions are summed as independent particles, usually on r²SCAN's bands, and all are moved by one shift, to the chosen method's least direct gap. Excitons, local fields, phonons and spin–orbit coupling are left out. Abbe numbers are typically a quarter too high, and absorption near the edge is often only half the measured. The DFT code gives the shifted dielectric function and the gap's transitions, from few k-points, since it interpolates by k·p theory. Our own scripts work out the absorption, indices, Kane energy and a film's limiting efficiency under NREL's ASTM G173 spectrum.", "caveats": ["A shift to G₀W₀'s gap, with no excitons to draw the absorption back down, tends to make the index and its dispersion too low, most where the gap is wide."]}, "notes": ["A shift to G₀W₀'s gap, with no excitons to draw the absorption back down, tends to make the index and its dispersion too low, most where the gap is wide. Our tests of the index and the Abbe number were with HSE06's gap."], "values": {"photon_energy_at_which_absorption_reaches_1_per_μm_in_eV": 2.67, "height_of_the_onset_of_absorption_above_the_band_gap_in_eV": 0.03, "Kane_energy_of_the_transition_across_the_least_direct_gap_in_eV": 15.08, "spread_of_the_onset_of_absorption_between_polarisations_in_eV": 0, "absorption_coefficient_at_589_nm_in_per_μm": 0, "limiting_solar_efficiency_of_a_film_500_nm_thick_in_%": 9.0, "refractive_index_at_589_nm": 2.87, "refractive_index_at_589_nm_if_that_lies_below_the_direct_gap": 2.87, "long-wave_refractive_index_by_independent_particles": 2.66, "electronic_permittivity_by_independent_particles": 7.08, "birefringence_at_589_nm": 0, "birefringence_at_589_nm_if_that_lies_below_the_direct_gap": 0, "long-wave_birefringence_by_independent_particles": 0, "Abbe_number": null, "band_gap_by_G₀W₀_to_which_the_spectrum_is_moved_in_eV": 2.64}, "structure": {"cell": {"a": 6.082}, "sites": [["Zn", "4a", 0, 0, 0], ["Te", "4c", 0.25, 0.25, 0.25]], "relaxed_in": "r²SCAN+rVV10", "starting_structure": "a measured one from the Crystallography Open Database"}, "notes_on_the_results": {"notes": ["Optical spectrum by independent particles, in the DFT code with r²SCAN+rVV10, without excitons, local fields, phonons or spin–orbit coupling. Every transition is moved up by 0.81 eV, which makes the least direct gap the same as in G₀W₀ from r²SCAN, 2.64 eV. That is also its band gap.", "The transition across r²SCAN+rVV10's least direct gap, at Γ, is allowed: its Kane energy 2|p|²/m is 15.08 eV, as a mean over polarisations. That is summed over the 3 transitions within about 0.03 eV of the lowest.", "Averaged over polarisations, absorption reaches 1 per μm (10⁴ cm⁻¹) at 2.67 eV, which is 0.03 eV above the band gap of 2.64 eV, and 10 per μm at 3.58 eV. At 589 nm (2.10 eV) there is none.", "Up to 10 eV, the mean ε₂ has peaks of 9.7 at 4.1 eV, 25 at 5.6 eV and 10 at 7.0 eV.", "With the ions held, the mean permittivity is 7.08 in the static limit, for a long-wave index of 2.66. At 589 nm the refractive index is 2.87. The index rises by 0.2115 from 656 to 486 nm, for an Abbe number of 8.9, which doesn't count, since the crystal absorbs at or near those wavelengths.", "Sunlight (AM1.5G) offers 4.6 mA/cm² above the band gap of 2.64 eV, of which a film 500 nm thick on a mirror, with no reflection at its front, absorbs 4.2. With only the radiative loss of a perfect absorber with that gap, the film's efficiency would be 9.0%."]}, "run_times": {"this_calculation": ["G₀W₀@r²SCAN quasiparticle energies with their ground state, 6 runs (2 atoms): from 2 s (2×2×2 k-mesh, 142 bands, 100 eV screening cutoff) to 3.7 min (2×2×2 k-mesh, 1,895 bands, 600 eV screening cutoff) on 4 vCPUs (Intel Xeon), summing to 5.8 min.", "r²SCAN+rVV10 single point with independent-particle optics, 2 runs (2 atoms, 7×7×7 k-mesh): 7 s (11 empty bands) and 9 s (1 k-point for the optics, 5 empty bands) on 4 vCPUs (Intel Xeon).", "Together these used 24 vCPU-minutes."]}}